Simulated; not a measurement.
{"formula": "Cu3As4O6F6", "space_group": "I23", "property": "Bader charges", "method": {"name": "r²SCAN+U (U = 3 eV on Cu), with Bader's analysis of the density", "program": "our DFT code", "known_error": "In our tests on over 100 crystals, our DFT code's and VASP's mean charges of an element differed by 0.01 e in the median, and by about 0.3 e at most, in perchlorates, where our DFT code's match a calculation with all the electrons."}, "notes": ["A Bader charge is not an oxidation state: in a salt it's usually smaller, and in an alloy it also counts how the atoms share the space.", "Our own script averages the atoms' charges, and gives any maximum of the density on a bond between two like atoms of a non-metal or metalloid to those atoms.", "The remaining notes are on the crystal's structure and ground state.", "In our tests on ten oxides and oxychlorides of divalent Cu, the gap in r²SCAN with a U missed measured ones by 0.4 eV on average, and was from 1.0 too narrow to 0.4 too wide.", "r²SCAN+U can choose the wrong magnetic order, or give one to a crystal that really has none.", "With a U, an order of the d orbitals can distort a crystal far more than it really does."], "structure": {"cell": {"a": 8.007}, "sites": [["Cu", "6b", 0, 0.5, 0.5], ["As", "8c", 0.1462, 0.1462, 0.1462], ["O", "12d", 0.2382, 0, 0], ["F", "12e", 0.2664, 0.5, 0]], "relaxed_in": "r²SCAN+U (U = 3 eV on Cu)", "starting_structure": "a calculated one from the Alexandria database"}, "values": {"mean_charges_e": {"Cu": 1.43, "As": 1.93, "O": -1.23, "F": -0.77}, "mean_basin_volumes_Å3": {"Cu": 8.6, "As": 16.5, "O": 13.3, "F": 14.2}}, "ground_state": {"method": "r²SCAN+U", "program": "our DFT code", "energy_above_hull_meV_per_atom": 30, "magnetic_order": "antiferromagnetic"}, "notes_on_the_results": {"notes": ["The remaining notes are on the crystal's structure and ground state.", "The crystal's relaxation began in space group I-43m with 19 atoms in the primitive cell, and didn't keep that symmetry."]}, "run_times": {"this_property": ["Our DFT code, r²SCAN+U single point with Bader charges (38 atoms, 108 k-points, spin-polarised): 52 s on 16 vCPUs (AMD EPYC)."]}}